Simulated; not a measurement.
{"formula": "RbAgHgBr5", "space_group": "C2/c", "property": "Bader charges", "method": {"name": "r²SCAN+rVV10, with Bader's analysis of the density", "program": "our DFT code", "known_error": "In our tests on over 100 crystals, our DFT code's and VASP's mean charges of an element differed by 0.01 e in the median, and by about 0.3 e at most, in perchlorates, where our DFT code's match a calculation with all the electrons."}, "notes": ["Sites are numbered by element in the order of the structure's list, and are given only where an element's atoms differ by 0.05 e or more.", "A Bader charge is not an oxidation state: in a salt it's usually smaller, and in an alloy it also counts how the atoms share the space.", "Our own script averages the atoms' charges, and gives any maximum of the density on a bond between two like atoms of a non-metal or metalloid to those atoms.", "Electrons between the atoms, as in an electride, count as an atom's unless the density has a maximum there.", "The values leave out spin–orbit coupling.", "The remaining notes are on the crystal's structure and ground state.", "By the formula's charges, there are holes on its Ag, its Hg or its anions, which r²SCAN+rVV10 may spread too far. So the real crystal may have moments or a gap, as most other salts with such holes do in our calculations."], "values": {"mean_charges_e": {"Rb": 0.86, "Ag": 0.66, "Hg": 0.7, "Br": -0.44}, "charges_of_unlike_sites_e": {"Br1": -0.4, "Br2": -0.51, "Br3": -0.4}, "mean_basin_volumes_Å3": {"Rb": 28.8, "Ag": 18.3, "Hg": 26.6, "Br": 37.5}}, "structure": {"cell": {"a": 8.465, "b": 13.464, "c": 9.83, "beta": 109.57}, "sites": [["Rb", "4e", 0, 0.3296, 0.25], ["Ag", "4a", 0, 0, 0], ["Hg", "4e", 0, 0.6645, 0.25], ["Br", "4e", 0, 0.0659, 0.25], ["Br", "8f", 0.0844, 0.2155, 0.5794], ["Br", "8f", 0.1822, 0.4629, 0.9519]], "relaxed_in": "r²SCAN+rVV10", "starting_structure": "a calculated one from the Alexandria database"}, "ground_state": {"method": "r²SCAN+rVV10", "program": "our DFT code", "energy_above_hull_meV_per_atom": 67, "magnetic_order": "none"}, "run_times": {"this_property": ["Our DFT code, r²SCAN+rVV10 single point with Bader charges (16 atoms, 192 k-points): 46 s on 16 vCPUs (Intel Xeon)."]}}